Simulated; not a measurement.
{"formula": "CsKGa2Br8", "space_group": "R-3", "property": "electric field gradients and quadrupole couplings", "method": {"name": "r²SCAN+rVV10", "program": "dft", "known_error": "In our tests on 74 crystals, 83 quadrupole couplings of various elements lay typically 10% from the measured ones, and within 25% four times in five, though small ones can be far off."}, "notes": ["The gradients are for atoms at rest. Vzz is the tensor's principal value of largest size. A coupling is the size of eQVzz/h, for the isotope's tabulated quadrupole moment Q (Stone, IAEA, INDC(NDS)-0833, 2021). A site's number counts its element's sites in the structure's order.", "The remaining notes are on the crystal's structure and ground state.", "The gap of a halide in r²SCAN+rVV10 is typically 25 to 35% too narrow, by our tests."], "values": {"sites": {"Cs": {"Vzz_1e21_V_per_m2": -3.14, "asymmetry": 0.0, "isotope": "133Cs", "quadrupole_coupling_size_MHz": 0.26, "highest_NQR_line_MHz": 0.056}, "K": {"Vzz_1e21_V_per_m2": -0.104, "asymmetry": 0.0, "isotope": "39K", "quadrupole_coupling_size_MHz": 0.152, "highest_NQR_line_MHz": 0.076}, "Ga": {"Vzz_1e21_V_per_m2": -0.72, "asymmetry": 0.0, "isotope": "69Ga", "quadrupole_coupling_size_MHz": 2.97, "highest_NQR_line_MHz": 1.49}, "Br1": {"Vzz_1e21_V_per_m2": 38.4, "asymmetry": 0.0, "Vzz_axis": "along c (towards a neighbouring Ga)", "isotope": "79Br", "quadrupole_coupling_size_MHz": 287, "highest_NQR_line_MHz": 143}, "Br2": {"Vzz_1e21_V_per_m2": 36.7, "asymmetry": 0.13, "Vzz_axis": "towards a neighbouring Ga", "isotope": "79Br", "quadrupole_coupling_size_MHz": 274, "highest_NQR_line_MHz": 137}}}, "structure": {"cell": {"a": 6.998, "c": 29.658}, "sites": [["Cs", "3a", 0, 0, 0], ["K", "3b", 0, 0, 0.5], ["Ga", "6c", 0, 0, 0.2562], ["Br", "6c", 0, 0, 0.3349], ["Br", "18f", -0.0048, 0.3809, 0.4368]], "relaxed_in": "r²SCAN+rVV10", "starting_structure": "a calculated one from the Alexandria database"}, "ground_state": {"method": "r²SCAN+rVV10", "program": "dft", "energy_above_hull_meV_per_atom": 6, "magnetic_order": "none"}, "notes_on_the_results": {"notes": ["By Löwdin's projections, Br1's p orbital along the axis of Vzz holds 1.55 electrons, and the two across it 1.88 each on average; Br2's p orbital along the axis of Vzz holds 1.57 electrons, and the two across it 1.90 each on average. These counts move charge from anions to cations, so they compare only between sites with like neighbours, and to about 0.03 electron. In our tests such counts followed large changes of a gradient, but not always those of about 10%."]}, "run_times": {"this_property": ["r²SCAN+rVV10 single point with electric field gradients (12 atoms, 81 k-points): 35 s on 4 vCPUs (Intel Xeon).", "r²SCAN+rVV10 single point (12 atoms, 81 k-points): 47 s on 4 vCPUs (Intel Xeon).", "Together these used 5.5 vCPU-minutes."]}}